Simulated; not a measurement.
{"formula": "Li(NH3)BH4", "space_group": "Pnma", "property": "point defect", "of": {"defect": "H vacancy", "site": ["H", "4c", 0.2629, 0.25, 0.9454]}, "method": {"name": "DD-RSH-CAM supercell at one k-point, with the atoms held where r²SCAN+rVV10 left them after a search in PBEsol, and corrected for its size", "program": "VASP 6.6.1, with our DFT code for the band gap and the permittivities, and pydefect 0.10.1 for the correction", "known_error": "This sort of defect wasn't checked systematically, but donors' levels deeper than 0.1 eV were 0.4 eV from measured ones on average, and anion vacancies' 0.2 eV."}, "notes": ["The remaining notes are on the crystal's structure and ground state.", "The gap in r²SCAN+rVV10 is typically 20 to 30% too narrow, by our tests."], "caution": "Some of these results are doubtful; see the notes after them.", "values": {"host_band_gap_eV": 10.15, "stable_charges": [1, 0, -1], "transition_levels": [{"charges": "+1/0", "above_valence_band_eV": 6.57, "below_conduction_band_eV": 3.58}, {"charges": "0/-1", "above_valence_band_eV": 7.63, "below_conduction_band_eV": 2.52}]}, "structure": {"cell": {"a": 5.673, "b": 4.392, "c": 14.001}, "sites": [["Li", "4c", 0.1235, 0.25, 0.0737], ["B", "4c", 0.0785, 0.25, 0.8998], ["N", "4c", 0.4235, 0.25, 0.15], ["H", "4c", 0.2629, 0.25, 0.9454], ["H", "4c", 0.3876, 0.25, 0.2212], ["H", "4c", 0.408, 0.25, 0.5459], ["H", "8d", 0.0291, 0.0666, 0.3616], ["H", "8d", 0.0714, 0.0261, 0.8487]], "relaxed_in": "r²SCAN+rVV10", "starting_structure": "a calculated one from the Materials Project"}, "ground_state": {"method": "r²SCAN+rVV10", "program": "our DFT code", "energy_above_hull_meV_per_atom": 0, "magnetic_order": "none"}, "notes_on_the_results": {"notes": ["Charges from +3 to −1 were calculated, in a supercell of 160 atoms whose images lie 10.5 Å apart. There, at one mean-value k-point, away from Γ, VASP relaxed twelve defect structures with PBEsol, and then, with r²SCAN+rVV10, the best at each charge that the defect held. A relaxation stops, often at its first step in the second functional, once it is predicted to gain under 4 meV more in the first or 8 meV in the second, and that gain is counted. One that runs out of steps may have up to 50 meV left. The size correction (after Kumagai and Oba) uses a static permittivity of 3.2 to 8.5 by axis. Of two sites it is on the one that is lowest at a charge of +1, by 0.00 eV in PBEsol. Its other charges were started only there, and on another site its levels may differ. Of the five sites that H has, only three were calculated.", "VASP then ran DD-RSH-CAM on three of the defect's structures and on the perfect cell, with the atoms held. Those are the states that were stable in r²SCAN or might become so, and the hybrid hasn't tested any other charge. The valence-band top is the perfect cell's highest level, moved by r²SCAN's step from its k-point to the true top, and the gap of 10.1 eV is DD-RSH-CAM's by our DFT code. DD-RSH-CAM's share of exact exchange falls from 100% at short range to 45% at long range, which is the inverse of the crystal's electronic permittivity, and is half way between at 0.4 Å.", "As the Fermi level rises through the gap, the defect's charge goes from +1 to 0, then −1. (+1/0) lies 6.57 eV above the valence-band top and 3.58 eV below the conduction-band bottom. (0/−1) lies 7.63 eV above the valence-band top and 2.52 eV below the conduction-band bottom.", "Counting from the valence-band top, the study from r²SCAN+rVV10's energies, in HSE06's gap of 7.4 eV, has (+1/0) at 4.48 eV; (0/−1) at 5.80 eV. That puts (+1/0) 2.90 eV and (0/−1) 1.58 eV below HSE06's conduction-band bottom.", "At a charge of +1, one H atom nearby moves 1.9 Å, into the empty site (so that the vacancy is then on that atom's site), and then has 1 B at 1.21 Å, while one other H atom moves 1.2 Å towards the site. At a charge of 0, with one unpaired electron and 73% of the atoms' spin on one B, one H atom nearby moves 1.9 Å, into the empty site (so that the vacancy is then on that atom's site), and then has 1 B at 1.21 Å. At a charge of −1, one H atom nearby moves 2.2 Å, to lie between two empty sites, and then has 1 B at 1.22 Å, while 3 other H atoms move 1.4 to 1.6 Å.", "It didn't settle on every site, so a lower one may have been missed.", "At a charge of +1 and 0 the vacancy has moved from the site that is named to a neighbouring one, which may be of another kind. Only the nearest neighbours are listed, so longer bonds may be left out."]}, "run_times": {"this_property": ["Our DFT code, r²SCAN DFPT permittivity and Born charges with their ground state (40 atoms, 24 k-points, further k-points of its own for the field's response): 15 s on 4 vCPUs (Intel Xeon 6975P-C).", "Our DFT code, RPA@r²SCAN dielectric matrix at one q-point with its ground state (40 atoms, 4 k-points, 1,455 empty bands, 150 eV screening cutoff): 45 s on 16 vCPUs (AMD EPYC).", "Our DFT code, DD-RSH-CAM single point (40 atoms, 18 k-points): 43 s on 16 vCPUs (Intel Xeon).", "Our DFT code, r²SCAN single point (40 atoms, 24 k-points): 7 s on 4 vCPUs (Intel Xeon 6975P-C).", "Our DFT code, r²SCAN single point (40 atoms, 112 k-points): 5 s on 16 vCPUs (AMD EPYC).", "Our DFT code, r²SCAN single point with band energies, 3 runs (40 atoms): from 12 s (64 k-points, bands at 4 k-points) to 17 s (24 k-points, bands at 78 k-points) on 4 vCPUs, summing to 42 s.", "Our DFT code, HSE06 single point (40 atoms, 18 k-points): 31 s on 16 vCPUs (AMD EPYC).", "Our DFT code, r²SCAN DFPT Γ-point phonons, permittivity and Born charges with their ground state (40 atoms, 24 k-points, further k-points of its own for the field's response): 2.1 min on 4 vCPUs (Intel Xeon Platinum 8488C).", "pydefect, finite-size charge corrections, 13 runs: 2 to 4 s each on 4 vCPUs, summing to 42 s.", "Its runs, timed or not, include those on the perfect crystal, and the semilocal search for the defect's structures."]}}